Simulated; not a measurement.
{"film": "amorphous Ga–Zn oxide (Ga:Zn = 5:1)", "defect": "one F in place of an O", "series": "F atoms in place of O in amorphous Ga–Zn oxide (Ga:Zn = 5:1), from site to site", "method": "Plane-wave PAW DFT in our DFT code, at the one k-point (¼, ¼, ¼) and at the film's own fixed lattice. r²SCAN found the structures, with the middle of a smooth cutoff at 330 eV in the searches and then at 540 eV. HSE06, DD-PBE0 and HISS are single points at those structures, at 510 eV. DD-PBE0 has 1/ε∞ = 0.309 of exact exchange, by the film's calculated ε∞, and HISS is a double range-separated hybrid. An even number of electrons was relaxed without spin, and then tested for a lower magnetic state in r²SCAN, but not in the hybrids. \"HSE06, relaxed\" is no single point, but has each structure converged again in HSE06. At each charge DFT relaxed starting structures about the site. Where a first round of those gave a form of the wanted sort, with an even number of electrons, a learned potential proposed more. The lowest form of that sort was taken, which needn't be the lowest in the cell. Where hops were searched, it then settled, step by step, into any lower minimum that it reaches with its charge kept, either over less than 0.2 eV or, if that minimum is no hop away, by a way no higher than its lowest hop. The film wasn't annealed about it. At +1 it's the ion F⁻ at the chosen O's site, or within 2.5 Å of it. At −1, r²SCAN searched for a form that traps two further electrons on metals, of which one lies within 4.2 Å of that site or of the ion. Where there is none, or the level (+1/−1) lies over the conduction edge, it's a shallow donor as far as this search shows, and any such trap is at most metastable. Its starts had the ion at or beside its site, so that form and level are for an ion that has had no time to diffuse away. Parting into a neutral vacancy and a distant ion is often lower, and is estimated apart, where both were calculated. That adds the vacancy's formation energy to that of the added ion that is its cell's lowest in r²SCAN, with no interaction or barrier. Charge 0 wasn't searched, since all three traps of one electron that we tested gave it to the band in a larger cell. A formation energy has the Fermi level at the same method's conduction edge, counts F from ½F₂ and O from ½O₂ at rest, and has Kumagai and Oba's correction for a charge's images. A level (q/q′) is the Fermi level at which those charges' lowest forms tie. Unless they say otherwise, levels are counted from the same method's conduction edge in the perfect cell, with its atoms at rest, so a positive one is in the band. The valence edge is that cell's highest filled level, and a level under it means that the holes would rather be in the band. Two charges' forms may lie at different places, and what is calculated from both then includes the energy of that move. The edges are from a 2×2×2 mesh through Γ. Electrons that spread over more than a quarter of the atoms are the band's, and give no value. Atoms' charges and spins, lengths and harmonic wavenumbers are r²SCAN's, the last with all but the defect's own atoms held. A free energy adds the ideal gases, those atoms' modes and an O₂'s spin states, less the chosen O's three modes for each O of the film that those atoms include or replace, and no other change in the film's vibrations or edges. To see whether the glass itself had relaxed, each of r²SCAN's forms was undone and relaxed, which can miss a gain. A form one hop away wasn't, and may include one. It's the end of a hop that was recorded, and others may end lower. In, Ga and Zn count as bonded to O, F or N within 2.65, 2.35 and 2.5 Å, and to Cl within 0.35 more. Two anions are bonded within 2.1 Å, or 2.3 with Cl. A metal's count of O leaves out an added O₂. Its bond to O is broken or made if it passes that length by 0.15 Å on both sides. Coordinates are in Å from the middle of the defect's anions, or from the O that has most of a lone hole, as are a form's distances to the chosen site and to other forms. The film's change leaves out any atom that is added or taken out, with its bonds.", "film's_making": "The film is modelled by 8 cubic, periodic and stoichiometric cells of 174 atoms, with no surface and no hydrogen of their own. A learned potential cooled each from a melt, at 10 K/ps from 1,900 to 700 K, at no pressure. r²SCAN relaxed the cells to zero pressure, though a cube keeps a shear stress of about 1 GPa, and aged them: it put a vacancy (neutral, and +2) or a proton at each O, or a hydride beside each metal atom, relaxed, undid that and relaxed again, and kept any form that was over 0.04 eV lower with no O–O or metal–metal bond. A wider search can still find lower ones. A sputtered or ALD film isn't made so, and its structure may differ.", "known_errors": "At 30 sites of ten such defects in three compositions, r²SCAN's search was repeated with up to twice the starts and other random shakes. Of their 55 forms, 51 kept their energy within 0.05 eV. The other four differed by 0.3 to 0.5 eV (20 to 35% of r²SCAN's mean gap), two each way, so a search can miss a lower form. The two that fell were among the five traps beside F or Cl, so the level (+1/−1) may well be too high, there by 0.15 eV. In cells four times as large, relaxed again in r²SCAN at the lower cutoff and with no new search, 55 formation energies moved by 0.13 eV, and 39 levels by 0.12 (root mean squares; both about 9% of that gap). Those of charged added O, of two holes and of two trapped electrons moved by up to 0.5. At the same structures, 16 r²SCAN levels differed in VASP by 0.04 eV, and 47 formation energies by 0.08 (root mean squares; 3 and 6% of that gap). From each method's conduction edge, 27 two-electron levels of added O, and of N, F or Cl in an O's place, lay on average 0.60 eV higher in r²SCAN than in the RPA with G₀W₀'s edge, and 0.42 higher in HSE06 (20 and 14% of G₀W₀'s gap). DD-PBE0's and HISS's differed from the RPA's by 2 and 4% of it (root mean squares).", "lab_check": "No energy or level of this defect in an amorphous film was compared with a measurement, so those and their trends with composition are unchecked. In crystals, the enthalpies of making ZnF₂ and GaF₃ from their metals' oxides and F₂, with O₂ given off, were compared with measured ones, at 298 K and with r²SCAN's harmonic modes. HSE06's were 2.5% off (0.05 eV for each F; a root mean square), within our bar of 0.2 eV, r²SCAN's and DD-PBE0's 3%, and HISS's 6%. In crystalline In₂O₃ and ZnO, r²SCAN's search found no form that traps further electrons. That agrees with measured films of In₂O₃ and (Mg,Zn)O, in which F is a shallow donor, though most of their F gives no carrier. HSE06's gap of amorphous InGaZnO₄ is 21% under measured ones, and DD-PBE0's and HISS's are 8 to 9% over.", "cell": {"atoms": "Ga60 Zn12 O102", "side_Å": 12.83, "film's_density_g/cm³": 5.2}, "site": "cell 5, site 133 (Ga2Zn), an O that was chosen at random, apart from its cell's others", "that_O_in_the_perfect_film": {"its_metals_(and_how_many_O_each_has)": "Ga at 1.81 Å (4 O), Ga at 1.92 Å (5 O), Zn at 2.02 Å (4 O)", "Bader_charge_e": -1.32, "electron's_potential_energy_over_the_mean_at_O_eV": 0.44, "atoms_within_3.5_Å_of_it_xyz": "O 0.00 0.00 0.00; Ga -0.68 1.62 0.44; Ga 0.75 -1.02 -1.44; Zn -0.74 -1.72 0.76; O -0.79 -0.60 -2.48; O 1.55 1.46 1.63; O 0.69 -2.57 -0.38; O 2.56 -0.39 -0.88; Ga 2.58 0.15 0.90; O -1.53 1.30 2.09; O -2.04 1.86 -0.95; Ga -1.60 1.01 -2.57; O 0.14 3.31 0.34; O -0.52 -2.00 2.62; O -2.55 -2.18 0.19; O 2.38 -1.32 1.98"}, "cell's_gap_eV": {"r²SCAN": 2.24, "HSE06": 3.39, "DD-PBE0": 4.71, "HISS": 4.43, "HSE06, relaxed": 3.41}, "calculated_static_permittivity_in_the_correction": 11.0, "charges": [{"charge": "+1", "starting_structures": "26", "it_is": "a fluoride ion", "its_anions": [{"atom": "F", "its_metals_(and_how_many_O_each_has)": "Ga at 1.93 Å (4 O), Ga at 2.12 Å (4 O), Zn at 2.18 Å (4 O)", "Bader_charge_e": -0.8}], "from_the_chosen_site_Å": 0.31, "film's_change": {"furthest_move": "Zn by 0.63 Å", "move_over_0.5_Å": "1 Zn and 1 O", "bonds_broken": "2 Zn–O", "bonds_made": "2 Ga–O and 1 Zn–O"}, "atoms_within_3.5_Å_xyz": "F 0.00 0.00 0.00; Ga -0.31 1.84 0.51; Ga 1.08 -1.01 -1.52; Zn -0.60 -1.97 0.71; O 1.54 1.60 1.17; O -0.37 -0.38 -2.49; O 0.76 -2.50 -0.53; O -1.64 1.99 -0.95; O -1.20 1.39 2.10; O 2.74 -0.28 -0.88; Ga 2.79 0.31 0.92; Ga -1.26 1.21 -2.62; O -2.37 -2.11 0.04; O -0.35 -2.04 2.54; O 2.59 -1.16 1.99", "its_own_atoms'_wavenumbers_cm⁻¹": [430, 259, 228], "formation_energy_eV": {"r²SCAN": -0.58, "HSE06": -0.35, "DD-PBE0": 0.12, "HISS": -0.11, "HSE06, relaxed": -0.3}, "of_which_the_images'_correction_in_r²SCAN_eV": 0.12, "to_add_for_a_free_energy_eV": {"against": "1 bar of F₂ and 0.2 bar of O₂", "100 °C": -0.06}}, {"charge": "−1", "starting_structures": "52, of which 19 shared their charge with a band, or had no bond to hold it", "it_is": "a fluoride ion, with two electrons trapped near it", "its_anions": [{"atom": "F", "its_metals_(and_how_many_O_each_has)": "Ga at 2.00 Å (4 O), Ga at 2.26 Å (3 O), Ga at 2.35 Å (4 O)", "Bader_charge_e": -0.81}], "trapped_electrons": {"of_the_highest_filled_level": "Ga with 3 O has 26% (and gains 0.73 e), Zn with 3 O has 19% (and gains 0.37 e)", "closest_of_those_metals": "Ga–Zn at 2.55 Å, against 3.35 in the perfect film"}, "from_the_chosen_site_Å": 1.99, "film's_change": {"furthest_move": "O by 0.51 Å", "move_over_0.5_Å": "1 O", "bonds_broken": "2 Ga–O and 2 Zn–O", "bonds_made": "2 Ga–O"}, "atoms_within_3.5_Å_xyz": "F 0.00 0.00 0.00; Ga 0.27 -1.98 -0.09; Ga -1.23 0.07 1.90; Ga -2.09 -0.15 -1.05; O -1.43 -1.85 -0.95; O 2.08 -1.49 0.62; O -1.23 0.87 -2.34; O 1.53 -0.81 -2.20; O -2.68 0.65 0.53; O -0.52 2.00 1.93; Ga 0.54 0.67 -2.74; O 2.47 1.57 0.69; Ga 1.32 1.73 2.19; O 1.01 0.12 3.07; Ga 2.23 -1.09 2.44; O 1.96 1.75 -2.30", "its_own_atoms'_wavenumbers_cm⁻¹": [333, 252, 205], "trapped_electrons'_Kohn–Sham_level_from_the_conduction_edge_eV": {"r²SCAN": -0.58, "HSE06": -1.24, "DD-PBE0": -2.35, "HISS": -1.77, "HSE06, relaxed": -1.34}, "formation_energy_eV": {"r²SCAN": 0.63, "HSE06": 0.43, "DD-PBE0": -0.03, "HISS": 0.3, "HSE06, relaxed": 0.4}, "of_which_the_images'_correction_in_r²SCAN_eV": 0.14, "to_add_for_a_free_energy_eV": {"against": "1 bar of F₂ and 0.2 bar of O₂", "100 °C": -0.08}}], "between_the_charges'_forms_in_r²SCAN_Å": {"+1 and −1": 2.2}, "levels_from_the_conduction_edge_eV": {"(+1/−1)": {"r²SCAN": 0.61, "HSE06": 0.39, "DD-PBE0": -0.08, "HISS": 0.21, "HSE06, relaxed": 0.35}}, "stablest_of_these_charges_at_the_conduction_edge,_before_any_hop": {"r²SCAN": "+1", "HSE06": "+1", "DD-PBE0": "−1", "HISS": "+1", "HSE06, relaxed": "+1"}, "those_methods_agree_on_it": false, "formation_energy_of_this_site's_bare_vacancy,_before_any_settling_elsewhere,_by_charge_eV": {"+2": {"r²SCAN": 4.45, "HSE06": 4.75, "DD-PBE0": 5.87, "HISS": 5.7, "HSE06, relaxed": 4.82}, "0": {"r²SCAN": 3.66, "HSE06": 3.37, "DD-PBE0": 3.38, "HISS": 3.48, "HSE06, relaxed": 3.38}}, "energy_of_filling_it_from_½F₂,_with_electrons_at_the_conduction_edge_eV": {"from charge 0 to +1": {"r²SCAN": -4.24, "HSE06": -3.72, "DD-PBE0": -3.26, "HISS": -3.59, "HSE06, relaxed": -3.68}, "from charge +2 to +1": {"r²SCAN": -5.03, "HSE06": -5.09, "DD-PBE0": -5.74, "HISS": -5.81, "HSE06, relaxed": -5.12}}, "if_it_parts_into_that_vacancy_and_a_distant_ion": {"added_ions_compared_in_this_cell": 2, "formation_energy_of_the_lowest_at_−1_eV": {"r²SCAN": -3.53, "HSE06": -3.53, "DD-PBE0": -4.14, "HISS": -4.14, "HSE06, relaxed": -3.53}, "its_sum_with_the_neutral_vacancy's_eV": {"r²SCAN": 0.13, "HSE06": -0.16, "DD-PBE0": -0.76, "HISS": -0.66, "HSE06, relaxed": -0.14}, "that_sum_over_the_searched_form_at_−1_eV": {"r²SCAN": -0.5, "HSE06": -0.59, "DD-PBE0": -0.73, "HISS": -0.96, "HSE06, relaxed": -0.54}, "level_(+1/−1)_with_that_sum,_from_the_conduction_edge_eV": {"r²SCAN": 0.36, "HSE06": 0.1, "DD-PBE0": -0.44, "HISS": -0.27, "HSE06, relaxed": 0.08}}, "notes": ["At charge −1 the ion lies 2.0 Å from its site, so that form may be better seen as an added ion near a neutral vacancy.", "In r²SCAN, HSE06, HISS and relaxed HSE06 it's a shallow donor here, unless the ion can leave its site behind, and this form at −1 is at most metastable."], "note_on_the_runs": "A run of rough relaxations has up to four, with the time of all and the steps of the longest.", "run_times": ["rough r²SCAN relaxations of a search, in our DFT code, 38 runs (174 atoms): 95 to 3,336 s each on 4 vCPUs (AMD EPYC, Intel Xeon).", "relaxations with a learned potential, and not DFT (174 atoms): 8 s on one shared H100.", "r²SCAN relaxation and single point, in our DFT code, 5 runs (174 atoms): 143 to 543 s each on 8 vCPUs (AMD EPYC, Intel Xeon).", "single points in HSE06, DD-PBE0, HISS, with the search for lower states, in our DFT code, 3 runs (174 atoms): 39 to 55 s each on one H100.", "HSE06 relaxation and single point, in our DFT code, 3 runs (174 atoms): 21 to 29 s each on one H100.", "r²SCAN force constants by finite differences, in our DFT code, 3 runs (174 atoms): 185 to 352 s each on 8 vCPUs (AMD EPYC, AMD EPYC 9755).", "the molecule F₂ in each method, with its modes, in our DFT code (2 atoms): 155 s on 8 vCPUs (AMD EPYC).", "the molecule O₂ in each method, in our DFT code (2 atoms): 44 s on one H200.", "single points in r²SCAN, HSE06, DD-PBE0, HISS, with the search for lower states, in our DFT code (174 atoms): 126 s on one H100.", "single points in HSE06, with the search for lower states, in our DFT code (174 atoms): 47 s on one H100."]}